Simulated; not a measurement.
{"title": "On β-ZrF₄(-111), one Zr atom takes 2 Me₂amd in exchange for the surface's halide", "sort": "ligand exchange", "process": "A model of a step in thermal atomic layer etching. Materials and reagents are varied systematically, so this pair needn't be a known or workable etch.", "surface": "β-ZrF₄(-111). The reacting atom is one of the top Zr atoms, chosen for its low coordination. It starts with 6 F as neighbours, of which 1 F is terminal.", "notation": "Each energy is that of its equation's right side less the left, so it's negative where energy is released. What isn't in square brackets is a gas. Me₂amd is N,N'-dimethylacetamidinate.", "series": [{"series": "On fluorides and fluorinated surfaces, a metal atom takes 2 Me₂amd in exchange for the surface's halide", "what_changes": "the surface", "here": "β-ZrF₄(-111)"}, {"series": "On surfaces of ZrF₄, a metal atom takes 2 Me₂amd in exchange for the surface's halide", "what_changes": "the face or the site", "here": "β-ZrF₄(-111)"}, {"series": "On β-ZrF₄(-111), one Zr atom takes 2 of an anionic ligand in exchange for the surface's halide", "what_changes": "the ligand", "here": "Me₂amd"}, {"series": "On β-ZrF₄(-111), one Zr atom takes one Me₂amd after another", "what_changes": "their number", "here": 2}], "method": {"slab": "The slab was cut from the crystal, at r²SCAN+rVV10's lattice, as a stoichiometric and nonpolar one whose ending the learned potential PET-MAD chose. Both its sides were relaxed in r²SCAN+rVV10 before its lowest atoms were held. For this record DFT relaxed all but the 40 held atoms of the slab's 135 (Zr₂₇F₁₀₈), in a periodic cell of 12.59 by 15.35 Å at 112° (1.80 nm²) that is 30 Å high.", "dft": "Plane-wave PAW DFT in our DFT code, with a cutoff of 570 eV (around which the plane waves fade out), the Γ point alone, Gaussian smearing of 0.02 eV and a dipole correction. Each gas is one molecule in a box, at the same cutoff. Structures were converged on r²SCAN+rVV10's own forces, to 0.03 eV/Å unless a doubt says otherwise, by our optimiser, in which a learned potential only chooses the next point. Each energy is then a single point with a search for lower electronic states, magnetic ones included. The values in HSE06-D3(BJ), rev-vdW-DF2, RPBE and ωB97M-V are such single points on r²SCAN+rVV10's structures, and not those methods' own minima or saddles. RPBE has no dispersion term, so can put a state that dispersion binds, as it does a large adsorbed molecule, far too high.", "search": "Each changed surface was searched with the potential PET-MAD-S 1.6, learned from r²SCAN without spin, with D3(BJ) added, in 144 to 480 relaxations from random starts, short hot dynamics, ligands placed anew and hops of anions. Only forms in which every ligand is whole and bonded to the reacting atom, and no other metal atom has moved by over 1.6 Å, were counted. Those counts include a deeper search, from new starts and with more moves of anions, for the surface with 2 Me₂amd on its Zr atom and 2 F fewer and the surface without its Zr atom and 4 F. The vacancy was also searched without the limit on moves, which gained 0.1 eV at most. More starts were then made from these states' forms and their relatives' (with other ligands, or more or fewer, on this slab or a like one), and most were first relaxed and ranked with a second learned potential. Such a start led DFT to the given form of [the surface with 2 Me₂amd on its Zr atom and 2 F fewer]. This record's counts and times leave out that ranking, and the starts that weren't kept. Molecules' shapes and spins were searched with the learned potential OrbMol-v2. DFT relaxed the lowest one or few of each, and its own lowest is given. A lower form may exist.", "crystal": "The bulk crystal is ZrF₄ in the space group C2/c, relaxed in r²SCAN+rVV10, with a 3×3×4 mesh of k-points."}, "known_errors": ["This sort missed our check against the temperatures at which chlorosilanes and TiCl₄ begin to etch fluoride powders, which tests only an order. Over 17 cases, the energy of an atom's whole removal from one flat face in r²SCAN+rVV10 put 28 of 38 like pairs (74%) in the measured order, where the mark was 75% and chance gives 50%. Those cases rest on seven slabs, and no other ligand or sort of surface was tested.", "A search with twice the effort and another seed led DFT to a form of one of the changed surfaces over 0.1 eV lower in 11 of 46 repeated cases (by up to 1.33 eV). Those repeats were made without any deeper search. On halides, slabs with 1.5 to 2.1 times the atoms changed 12 cases' energies by 0.076 eV on average (2.1% of their mean size), and by at most 0.22. VASP, on the same structures and where it found the same total moments, changed 26 cases' energies by 0.035 eV on average (1.3% of their mean size), and by at most 0.18. A finer k-mesh changed 24 cases' energies by 0.007 eV on average (0.2% of their mean size), and by at most 0.08.", "With two or more ligands on the atom, one search alone can miss a far lower form. ", "Molecules and crystals passed our check of the changes between like cases, against measured or tabulated enthalpies, which include the vibrations that these energies lack. r²SCAN+rVV10's mean errors, with their shares of the enthalpies' mean size, were 0.17 eV (5%) for 19 sublimations of halides, 0.10 eV (9%) for 13 gaseous dimers and adducts, 0.31 eV (33%) for 9 gas reactions that each exchange two to four F for Cl (half of it from InF₃ alone) and 0.33 eV (35%) for 4 reactions that form gaseous acetylacetonates. In the first two groups its values mostly lie above the enthalpies. On r²SCAN+rVV10's structures the four shares were 4, 8, 50 and 52% in HSE06-D3(BJ); 11, 10, 39 and 46% in rev-vdW-DF2; 43, 42, 41 and 53% in RPBE; 4, 5, 35 and 24% in ωB97M-V.", "Energies are electronic ones, extrapolated to no smearing, with no zero-point, thermal or entropy terms and no spin–orbit coupling. They hold for this slab and coverage, and the slab's size wasn't varied for this case.", "These are differences between minima. No barrier was calculated, nor any decomposition of the ligands, and each gas is the one written molecule, though some would condense or form larger ones."], "values": [{"quantity": "energy to take up the last ligand from its acid", "definition": "[the surface with 1 Me₂amd on its Zr atom and 1 F fewer] + H(Me₂amd) → [the surface with 2 Me₂amd on its Zr atom and 2 F fewer] + HF", "eV": {"r²SCAN+rVV10": 0.16, "HSE06-D3(BJ)": 0.24, "rev-vdW-DF2": 0.22, "RPBE": 1.95, "ωB97M-V": 0.11}, "agreement": "The 4 methods with dispersion agree on the sign, and span 0.13 eV, or 81% of r²SCAN+rVV10's value. RPBE, without dispersion, has the same sign as r²SCAN+rVV10."}, {"quantity": "energy for the atom to leave with its ligands", "definition": "[the surface with 2 Me₂amd on its Zr atom and 2 F fewer] → [the surface without its Zr atom and 4 F] + ZrF₂(Me₂amd)₂", "eV": {"r²SCAN+rVV10": 3.6, "HSE06-D3(BJ)": 3.13, "rev-vdW-DF2": 2.78, "RPBE": -0.63, "ωB97M-V": 3.58}, "agreement": "The 4 methods with dispersion agree on the sign, and span 0.82 eV, or 23% of r²SCAN+rVV10's value. RPBE, without dispersion, has the opposite sign to r²SCAN+rVV10."}, {"quantity": "energy for the atom to leave as its plain halide", "definition": "[the starting surface] → [the surface without its Zr atom and 4 F] + ZrF₄", "eV": {"r²SCAN+rVV10": 2.75, "HSE06-D3(BJ)": 2.41, "rev-vdW-DF2": 2.02, "RPBE": 0.52, "ωB97M-V": 2.74}, "agreement": "The 4 methods with dispersion agree on the sign, and span 0.73 eV, or 27% of r²SCAN+rVV10's value. RPBE, without dispersion, has the same sign as r²SCAN+rVV10."}, {"quantity": "energy of the whole removal from this site", "definition": "[the starting surface] + 2 H(Me₂amd) → [the surface without its Zr atom and 4 F] + ZrF₂(Me₂amd)₂ + 2 HF", "eV": {"r²SCAN+rVV10": 3.57, "HSE06-D3(BJ)": 3.12, "rev-vdW-DF2": 2.91, "RPBE": 1.94, "ωB97M-V": 3.48}, "agreement": "The 4 methods with dispersion agree on the sign, and span 0.66 eV, or 18% of r²SCAN+rVV10's value. RPBE, without dispersion, has the same sign as r²SCAN+rVV10."}, {"quantity": "energy of the whole removal from the bulk crystal", "definition": "[one Zr atom's share of the bulk crystal] + 2 H(Me₂amd) → ZrF₂(Me₂amd)₂ + 2 HF", "eV": {"r²SCAN+rVV10": 3.42, "HSE06-D3(BJ)": 2.99, "rev-vdW-DF2": 2.77, "RPBE": 1.79, "ωB97M-V": 3.36}, "agreement": "The 4 methods with dispersion agree on the sign, and span 0.65 eV, or 19% of r²SCAN+rVV10's value. RPBE, without dispersion, has the same sign as r²SCAN+rVV10."}], "notes": ["With 2 Me₂amd, the Zr atom has moved 3.3 Å from its site, and is already partly removed."], "states": {"about": "All of these are r²SCAN+rVV10's, unless a key names another method. An atom's number is its place in the cell, and a bonded neighbour is any atom within about 1.3 times the sum of the covalent radii. A slab's gap and edges are those of the whole thin slab at its k-points, surface states and underside included, so they aren't the material's own. Where a molecule has no bound empty level, its LUMO is a state of its box. The dipole is the whole cell's, and is positive where its positive end is on top. Numbers differ from state to state. Positions are those of the reacting atom, its ligands and their bonded neighbours, or of the atoms around a vacancy, with the vacuum along +z.", "each": [{"state": "the starting surface", "formula": "Zr₂₇F₁₀₈", "bonded_neighbours_Å": {"Zr17": "F112 1.88, F49 1.99, F70 2.06, F61 2.09, F73 2.10, F77 2.11"}, "bonds_that_tie_it_to_the_surface_Å": {"Zr17": [1.99, 2.06, 2.09, 2.1, 2.11]}, "bader_charges_e": {"Zr17": 2.89}, "gap_eV": {"r²SCAN+rVV10": 5.53, "HSE06-D3(BJ)": 7.02}, "band_edges_from_the_vacuum_eV": {"r²SCAN+rVV10": {"highest_filled": -10.1, "lowest_empty": -4.57}, "HSE06-D3(BJ)": {"highest_filled": -11.23, "lowest_empty": -4.21}}, "dipole_e_Å": 0.5, "positions_Å": "Zr17 1.14 2.70 14.74; F49 -0.49 1.56 14.67; F61 -0.09 4.36 14.44; F70 2.49 1.14 14.52; F73 2.74 4.02 14.41; F77 0.91 2.79 12.64; F112 1.22 2.90 16.60"}, {"state": "the surface with 1 Me₂amd on its Zr atom and 1 F fewer", "formula": "Zr₂₇C₄H₉N₂F₁₀₇", "other_starts_relaxed_by_dft_lie_higher_by_eV": [0.0, 0.01, 0.23], "bonded_neighbours_Å": {"Zr17": "F49 2.04, F73 2.13, F70 2.14, F77 2.14, F61 2.16, N139 2.17, N135 2.18, C137 2.58"}, "bonds_that_tie_it_to_the_surface_Å": {"Zr17": [2.04, 2.13, 2.14, 2.14, 2.16]}, "ligands'_bonds_to_metal_atoms_Å": ["Me₂amd: N135–Zr17 2.18, C137–Zr17 2.58, N139–Zr17 2.17"], "rise_from_its_starting_place_Å": 0.09, "bader_charges_e": {"Zr17": 2.77, "N135": -1.32, "N139": -1.3, "sum over the ligands": -0.4}, "gap_eV": {"r²SCAN+rVV10": 2.62, "HSE06-D3(BJ)": 3.59}, "dipole_e_Å": 1.54}, {"state": "the surface with 2 Me₂amd on its Zr atom and 2 F fewer", "formula": "Zr₂₇C₈H₁₈N₄F₁₀₆", "other_starts_relaxed_by_dft_lie_higher_by_eV": [0.93, 1.0, 1.11, 1.21], "bonded_neighbours_Å": {"Zr17": "F69 1.92, F110 1.94, F72 2.12, F62 2.16, N134 2.31, N153 2.35, N149 2.39, C151 2.65"}, "bonds_that_tie_it_to_the_surface_Å": {"Zr17": [2.12, 2.16]}, "ligands'_bonds_to_metal_atoms_Å": ["Me₂amd: N134–Zr10 2.44, N134–Zr17 2.31, N138–Zr10 2.21", "Me₂amd: N149–Zr14 2.36, N149–Zr17 2.39, C151–Zr14 2.72, C151–Zr17 2.65, N153–Zr14 2.42, N153–Zr17 2.35"], "rise_from_its_starting_place_Å": 1.01, "bader_charges_e": {"Zr17": 2.7, "N134": -1.27, "N138": -1.35, "N149": -1.32, "N153": -1.33, "sum over the ligands": -0.74}, "gap_eV": {"r²SCAN+rVV10": 3.69, "HSE06-D3(BJ)": 4.72}, "band_edges_from_the_vacuum_eV": {"r²SCAN+rVV10": {"highest_filled": -6.69, "lowest_empty": -3.01}, "HSE06-D3(BJ)": {"highest_filled": -7.34, "lowest_empty": -2.62}}, "dipole_e_Å": 2.05, "positions_Å": "Zr10 4.14 5.64 14.02; Zr14 4.10 0.00 13.61; Zr17 4.27 2.57 15.75; F62 5.21 1.67 14.02; F69 6.00 2.24 16.52; F72 3.19 3.80 14.41; F110 3.11 2.67 17.30; N134 4.73 4.78 16.23; C135 6.02 4.93 16.94; C136 3.71 5.55 16.76; C137 3.53 5.75 18.22; N138 2.96 6.07 15.84; C139 1.76 6.84 16.10; H140 6.82 4.60 16.28; H141 6.20 5.98 17.20; H142 6.06 4.31 17.84; H143 2.54 5.38 18.51; H144 4.27 5.19 18.79; H145 3.59 6.80 18.48; H146 1.91 7.87 15.78; H147 1.50 6.84 17.16; H148 0.93 6.40 15.54; N149 2.52 1.20 14.88; C150 1.20 1.80 14.67; C151 2.75 0.40 15.94; C152 1.76 -0.15 16.88; N153 4.07 0.24 16.02; C154 4.68 -0.62 17.01; H155 1.25 2.42 13.79; H156 0.94 2.43 15.52; H157 0.44 1.03 14.55; H158 0.75 0.08 16.59; H159 1.89 -1.24 16.92; H160 1.97 0.25 17.88; H161 4.31 -0.38 18.01; H162 5.76 -0.46 17.00; H163 4.47 -1.67 16.79"}, {"state": "H(Me₂amd)", "formula": "C₄H₁₀N₂", "other_starts_relaxed_by_dft_lie_higher_by_eV": [0.05], "bonded_neighbours_Å": {"H1": "N2 1.00"}, "bader_charges_e": {"H1": 0.39, "N6": -1.24}}, {"state": "HF", "formula": "HF", "bonded_neighbours_Å": {"H1": "F2 0.92"}, "bader_charges_e": {"H1": 0.72, "F2": -0.72}}, {"state": "the surface without its Zr atom and 4 F", "formula": "Zr₂₆F₁₀₄", "other_starts_relaxed_by_dft_lie_higher_by_eV": [0.15, 0.15, 0.18, 0.33], "bonded_neighbours_Å": {"F58": "Zr11 1.89", "F73": "Zr9 2.07, Zr12 2.27", "F67": "Zr14 1.88", "F107": "Zr10 1.88", "Zr11": "F58 1.89, F71 2.02, F105 2.02, F70 2.05, F44 2.08, F59 2.09", "Zr10": "F107 1.88, F55 2.07, F75 2.08, F56 2.09, F57 2.11, F52 2.13, F110 2.28", "Zr5": "F113 1.87, F95 1.99, F102 2.05, F40 2.07, F38 2.07, F94 2.14", "Zr12": "8 F at 2.07 to 2.27"}, "gap_eV": {"r²SCAN+rVV10": 5.57, "HSE06-D3(BJ)": 7.06}, "dipole_e_Å": 0.59, "positions_Å": "Zr5 -2.68 0.66 13.76; Zr10 4.08 5.87 13.94; Zr11 -1.80 5.21 13.11; Zr12 3.36 3.15 10.77; F58 -1.34 3.99 14.48; F67 3.82 1.12 14.95; F73 1.38 3.25 11.87; F107 3.25 5.22 15.50"}, {"state": "ZrF₂(Me₂amd)₂", "formula": "ZrC₈H₁₈N₄F₂", "other_starts_relaxed_by_dft_lie_higher_by_eV": [0.11], "bonded_neighbours_Å": {"Zr1": "F3 1.93, F2 1.93, N4 2.22, N23 2.22, N19 2.27, N8 2.27, C21 2.69, C6 2.69"}, "bader_charges_e": {"Zr1": 2.68, "F2": -0.72, "F3": -0.72, "N4": -1.34, "N8": -1.34, "N19": -1.34, "N23": -1.34}, "homo_lumo_gap_eV": {"r²SCAN+rVV10": 3.55, "HSE06-D3(BJ)": 4.5}, "positions_Å": "Zr1 10.64 7.95 7.97; F2 10.93 6.04 7.89; F3 10.61 8.35 6.08; N4 12.63 8.16 8.94; C5 13.72 7.38 9.47; C6 12.56 9.49 9.08; C7 13.64 10.28 9.75; N8 11.45 9.99 8.56; C9 11.15 11.40 8.56; H10 13.53 6.33 9.25; H11 14.68 7.65 9.03; H12 13.82 7.48 10.56; H13 14.60 10.09 9.28; H14 13.44 11.35 9.73; H15 13.73 9.96 10.79; H16 11.89 11.99 8.02; H17 10.19 11.55 8.06; H18 11.06 11.81 9.57; N19 9.50 7.87 9.93; C20 9.63 7.53 11.32; C21 8.41 8.39 9.41; C22 7.16 8.73 10.17; N23 8.53 8.60 8.09; C24 7.49 9.22 7.31; H25 9.53 8.40 11.98; H26 8.89 6.78 11.64; H27 10.61 7.10 11.49; H28 6.30 8.25 9.70; H29 7.22 8.42 11.21; H30 6.99 9.80 10.12; H31 7.22 10.22 7.68; H32 6.57 8.63 7.30; H33 7.83 9.32 6.29"}, {"state": "ZrF₄", "formula": "ZrF₄", "bonded_neighbours_Å": {"Zr1": "F5 1.90, F3 1.90, F2 1.90, F4 1.90"}, "bader_charges_e": {"Zr1": 2.75, "F5": -0.69}}]}, "run_times": ["r²SCAN+rVV10 relaxation in our DFT code, with the learned potential PET-MAD choosing the steps, 20 runs (130 to 163 atoms): 48 to 750 s each on 16 vCPUs (AMD EPYC, AMD EPYC 9755, Intel Xeon).", "r²SCAN+rVV10 single point in our DFT code, with a search for lower electronic states, 20 runs (130 to 163 atoms): 89 to 699 s each on 16 vCPUs (AMD EPYC, AMD EPYC 9755, Intel Xeon, Intel Xeon 6975P-C).", "search for low forms with the learned potential PET-MAD and D3(BJ), 7 runs (130 to 163 atoms): 1,688 to 4,864 s each on 16 vCPUs (AMD EPYC, Intel Xeon).", "search for low forms with the learned potential PET-MAD and D3(BJ) (135 atoms): 2,997 s on 32 vCPUs (AMD EPYC).", "rev-vdW-DF2 single point in our DFT code, with a search for lower electronic states, 5 runs (130 to 163 atoms): 48 to 285 s each on 16 vCPUs (AMD EPYC, AMD EPYC 9755, Intel Xeon).", "RPBE single point in our DFT code, with a search for lower electronic states, 5 runs (130 to 163 atoms): 39 to 135 s each on 16 vCPUs (AMD EPYC, AMD EPYC 9755).", "HSE06-D3(BJ) single point in our DFT code, with a search for lower electronic states, 3 runs (130 to 135 atoms): 20 to 23 s each on one H200.", "ωB97M-V single point in our DFT code, with a search for lower electronic states, 3 runs (135 to 163 atoms): 58 to 85 s each on one H100.", "HSE06-D3(BJ) single point in our DFT code, with a search for lower electronic states, 2 runs (149 to 163 atoms): 40 to 45 s each on one H100.", "search for a molecule's low forms with the learned potential OrbMol-v2, 4 runs (2 to 33 atoms): 13 to 215 s each on 8 vCPUs (AMD EPYC, Intel Xeon).", "r²SCAN+rVV10 relaxation of a molecule in our DFT code, with the learned potential OrbMol-v2 choosing the steps, 6 runs (2 to 33 atoms): 12 to 271 s each on 16 vCPUs (AMD EPYC, Intel Xeon).", "r²SCAN+rVV10 single point of a molecule in our DFT code, with a search for lower electronic states, 4 runs (2 to 16 atoms): 32 to 47 s each on 8 vCPUs (AMD EPYC).", "rev-vdW-DF2 single point of a molecule in our DFT code, with a search for lower electronic states, 3 runs (2 to 16 atoms): 18 to 47 s each on 8 vCPUs (AMD EPYC).", "RPBE single point of a molecule in our DFT code, with a search for lower electronic states, 3 runs (2 to 16 atoms): 9 to 29 s each on 8 vCPUs (AMD EPYC).", "HSE06-D3(BJ) single point of a molecule in our DFT code, with a search for lower electronic states, 2 runs (16 to 33 atoms): 27 to 149 s each on 16 vCPUs (AMD EPYC, Intel Xeon).", "ωB97M-V single point of a molecule in our DFT code, with a search for lower electronic states, 2 runs (16 to 33 atoms): 129 to 579 s each on 16 vCPUs (AMD EPYC, Intel Xeon).", "HSE06-D3(BJ) single point of a molecule in our DFT code, with a search for lower electronic states (2 atoms): 19 s on 8 vCPUs (AMD EPYC).", "ωB97M-V single point of a molecule in our DFT code, with a search for lower electronic states (2 atoms): 66 s on 8 vCPUs (AMD EPYC).", "ωB97M-V single point in our DFT code, with a search for lower electronic states, 2 runs (130 atoms): 57 to 63 s each on one H200.", "r²SCAN+rVV10 single point of a molecule in our DFT code, with a search for lower electronic states, 2 runs (33 atoms): 71 to 112 s each on 16 vCPUs (AMD EPYC, Intel Xeon).", "rev-vdW-DF2 single point of a molecule in our DFT code, with a search for lower electronic states (33 atoms): 33 s on 16 vCPUs (AMD EPYC).", "RPBE single point of a molecule in our DFT code, with a search for lower electronic states (33 atoms): 38 s on 16 vCPUs (Intel Xeon).", "HSE06-D3(BJ) single point of a molecule in our DFT code, with a search for lower electronic states (5 atoms): 12 s on one H200.", "ωB97M-V single point of a molecule in our DFT code, with a search for lower electronic states (5 atoms): 14 s on one H200.", "r²SCAN+rVV10 single point of the bulk crystal in our DFT code, with a search for lower electronic states (30 atoms): 18 s on 16 vCPUs (AMD EPYC).", "rev-vdW-DF2 single point of the bulk crystal in our DFT code, with a search for lower electronic states (30 atoms): 11 s on 16 vCPUs (AMD EPYC).", "RPBE single point of the bulk crystal in our DFT code, with a search for lower electronic states (30 atoms): 10 s on 16 vCPUs (AMD EPYC).", "HSE06-D3(BJ) single point of the bulk crystal in our DFT code, with a search for lower electronic states (30 atoms): 23 s on one H200.", "ωB97M-V single point of the bulk crystal in our DFT code, with a search for lower electronic states (30 atoms): 36 s on one H200."]}